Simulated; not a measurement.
{"formula": "Mn2VO6", "space_group": "P4_2/mnm", "property": "shifts of the vibrations at Γ with pressure", "method": {"name": "harmonic modes at Γ, from force constants by displacements in r²SCAN+U, in cells with 1% less and more volume, with the shape and atoms relaxed, in the same magnetic order", "program": "The DFT code, with our own scripts for the modes and their slopes", "known_error": "We haven't tested a magnet's slopes against measurement, but in 14 insulators without moments, half of 62 measured slopes, all under 10 cm⁻¹ per GPa, were met within 0.4."}, "notes": ["A Grüneisen parameter is −d ln ν/d ln V, and a slope is that times the frequency over the bulk modulus, both at zero pressure and 0 K.", "In our tests, two codes' Grüneisen parameters differed by up to 0.15 for lines above 170 cm⁻¹, and mostly by up to 0.4 for those from 90 to 150, and none under 90 was compared. For a line near 90 cm⁻¹ that pressure softens fast, they were −5.9 and −4.4.", "Polar modes are taken at their transverse frequencies.", "The remaining notes are on the crystal's structure and ground state.", "In our tests on oxides, the gap in r²SCAN with a U missed measured ones by 0.5 eV on average, and was about as often too wide as too narrow.", "r²SCAN+U can choose the wrong magnetic order, or give one to a crystal that really has none."], "caution": "The crystal's structure or ground state is in some doubt; see the notes after the results.", "values": {"highest_mode_slope_cm-1_per_GPa": 6.4, "highest_mode_gruneisen_parameter": 1.99, "least_gruneisen_parameter_of_modes_from_50_cm-1": -4.1, "modes": [{"frequency_cm-1": 144, "symmetry": "B1g", "allowed_in": "Raman", "gruneisen_parameter": -4.1, "slope_cm-1_per_GPa": -2.5, "kinetic_energy_and_motion": "O 100%"}, {"frequency_cm-1": 160, "symmetry": "Eu", "allowed_in": "infrared", "gruneisen_parameter": 3.2, "slope_cm-1_per_GPa": 2.2, "kinetic_energy_and_motion": "V 70%, Mn 21%"}, {"frequency_cm-1": 194, "symmetry": "Eg", "allowed_in": "Raman", "gruneisen_parameter": 0.96, "slope_cm-1_per_GPa": 0.8, "kinetic_energy_and_motion": "Mn 82%, O 18%"}, {"frequency_cm-1": 211, "symmetry": "B1u", "allowed_in": "neither Raman nor infrared", "gruneisen_parameter": 1.19, "slope_cm-1_per_GPa": 1.1, "kinetic_energy_and_motion": "Mn 61%, V 31%"}, {"frequency_cm-1": 236, "symmetry": "A1u", "allowed_in": "neither Raman nor infrared", "gruneisen_parameter": -0.67, "slope_cm-1_per_GPa": -0.7, "kinetic_energy_and_motion": "O 100%"}, {"frequency_cm-1": 269, "symmetry": "A2g", "allowed_in": "neither Raman nor infrared", "gruneisen_parameter": 0.05, "slope_cm-1_per_GPa": 0.1, "kinetic_energy_and_motion": "O 100%"}, {"frequency_cm-1": 288, "symmetry": "Eu", "allowed_in": "infrared", "gruneisen_parameter": 2.55, "slope_cm-1_per_GPa": 3.1, "kinetic_energy_and_motion": "V 53%, O 41%"}, {"frequency_cm-1": 308, "symmetry": "Eu", "allowed_in": "infrared", "gruneisen_parameter": 0.21, "slope_cm-1_per_GPa": 0.3, "kinetic_energy_and_motion": "O 76%, V 19%"}, {"frequency_cm-1": 319, "symmetry": "Eg", "allowed_in": "Raman", "gruneisen_parameter": 0.74, "slope_cm-1_per_GPa": 1.0, "kinetic_energy_and_motion": "O 50%, Mn 50%"}, {"frequency_cm-1": 340, "symmetry": "B2g", "allowed_in": "Raman", "gruneisen_parameter": 1.2, "slope_cm-1_per_GPa": 1.7, "kinetic_energy_and_motion": "Mn 66%, O 34%"}, {"frequency_cm-1": 347, "symmetry": "Eu", "allowed_in": "infrared", "gruneisen_parameter": 0.92, "slope_cm-1_per_GPa": 1.4, "kinetic_energy_and_motion": "O 50%, Mn 42%"}, {"frequency_cm-1": 350, "symmetry": "Eg", "allowed_in": "Raman", "gruneisen_parameter": 1.45, "slope_cm-1_per_GPa": 2.1, "kinetic_energy_and_motion": "Mn 54%, O 46%"}, {"frequency_cm-1": 354, "symmetry": "B1u", "allowed_in": "neither Raman nor infrared", "gruneisen_parameter": 1.34, "slope_cm-1_per_GPa": 2.0, "kinetic_energy_and_motion": "V 43%, O 38%, Mn 19%"}, {"frequency_cm-1": 384, "symmetry": "Eu", "allowed_in": "infrared", "gruneisen_parameter": 2.18, "slope_cm-1_per_GPa": 3.6, "kinetic_energy_and_motion": "Mn 60%, O 21%, V 19%"}, {"frequency_cm-1": 385, "symmetry": "B1g", "allowed_in": "Raman", "gruneisen_parameter": 0.54, "slope_cm-1_per_GPa": 0.9, "kinetic_energy_and_motion": "O 100%"}, {"frequency_cm-1": 387, "symmetry": "B2u", "allowed_in": "neither Raman nor infrared", "gruneisen_parameter": 0.71, "slope_cm-1_per_GPa": 1.2, "kinetic_energy_and_motion": "O 100%"}, {"frequency_cm-1": 408, "symmetry": "A2u", "allowed_in": "infrared", "gruneisen_parameter": 0.78, "slope_cm-1_per_GPa": 1.4, "kinetic_energy_and_motion": "V 75%, Mn 17%"}, {"frequency_cm-1": 408, "symmetry": "A1g", "allowed_in": "Raman", "gruneisen_parameter": 1.04, "slope_cm-1_per_GPa": 1.8, "kinetic_energy_and_motion": "Mn 98%"}, {"frequency_cm-1": 434, "symmetry": "A2g", "allowed_in": "neither Raman nor infrared", "gruneisen_parameter": 0.72, "slope_cm-1_per_GPa": 1.3, "kinetic_energy_and_motion": "O 100%"}, {"frequency_cm-1": 471, "symmetry": "Eu", "allowed_in": "infrared", "gruneisen_parameter": 2.2, "slope_cm-1_per_GPa": 4.4, "kinetic_energy_and_motion": "O 94%; stretches V–O"}, {"frequency_cm-1": 490, "symmetry": "Eg", "allowed_in": "Raman", "gruneisen_parameter": 1.98, "slope_cm-1_per_GPa": 4.1, "kinetic_energy_and_motion": "O 89%; stretches Mn–O"}, {"frequency_cm-1": 495, "symmetry": "A2u", "allowed_in": "infrared", "gruneisen_parameter": 1.65, "slope_cm-1_per_GPa": 3.5, "kinetic_energy_and_motion": "O 59%, Mn 39%; stretches Mn–O"}, {"frequency_cm-1": 518, "symmetry": "Eg", "allowed_in": "Raman", "gruneisen_parameter": 1.57, "slope_cm-1_per_GPa": 3.4, "kinetic_energy_and_motion": "O 100%; stretches Mn–O"}, {"frequency_cm-1": 552, "symmetry": "Eu", "allowed_in": "infrared", "gruneisen_parameter": 2.02, "slope_cm-1_per_GPa": 4.7, "kinetic_energy_and_motion": "O 96%; stretches Mn–O"}, {"frequency_cm-1": 556, "symmetry": "A1g", "allowed_in": "Raman", "gruneisen_parameter": 1.83, "slope_cm-1_per_GPa": 4.3, "kinetic_energy_and_motion": "O 99%; stretches Mn–O and V–O"}, {"frequency_cm-1": 566, "symmetry": "B1u", "allowed_in": "neither Raman nor infrared", "gruneisen_parameter": 1.56, "slope_cm-1_per_GPa": 3.8, "kinetic_energy_and_motion": "O 92%; stretches Mn–O"}, {"frequency_cm-1": 568, "symmetry": "A2u", "allowed_in": "infrared", "gruneisen_parameter": 1.49, "slope_cm-1_per_GPa": 3.6, "kinetic_energy_and_motion": "O 96%; stretches Mn–O"}, {"frequency_cm-1": 570, "symmetry": "Eg", "allowed_in": "Raman", "gruneisen_parameter": 1.94, "slope_cm-1_per_GPa": 4.7, "kinetic_energy_and_motion": "O 98%; stretches Mn–O"}, {"frequency_cm-1": 589, "symmetry": "B2g", "allowed_in": "Raman", "gruneisen_parameter": 1.82, "slope_cm-1_per_GPa": 4.5, "kinetic_energy_and_motion": "O 85%, Mn 15%; stretches V–O"}, {"frequency_cm-1": 593, "symmetry": "Eu", "allowed_in": "infrared", "gruneisen_parameter": 1.57, "slope_cm-1_per_GPa": 4.0, "kinetic_energy_and_motion": "O 77%, Mn 16%; stretches Mn–O"}, {"frequency_cm-1": 622, "symmetry": "B1u", "allowed_in": "neither Raman nor infrared", "gruneisen_parameter": 1.54, "slope_cm-1_per_GPa": 4.1, "kinetic_energy_and_motion": "O 85%; stretches Mn–O"}, {"frequency_cm-1": 647, "symmetry": "A1g", "allowed_in": "Raman", "gruneisen_parameter": 1.89, "slope_cm-1_per_GPa": 5.2, "kinetic_energy_and_motion": "O 99%; stretches Mn–O"}, {"frequency_cm-1": 659, "symmetry": "B1u", "allowed_in": "neither Raman nor infrared", "gruneisen_parameter": 2.22, "slope_cm-1_per_GPa": 6.2, "kinetic_energy_and_motion": "O 78%; stretches V–O and Mn–O"}, {"frequency_cm-1": 673, "symmetry": "B2g", "allowed_in": "Raman", "gruneisen_parameter": 2.08, "slope_cm-1_per_GPa": 6.0, "kinetic_energy_and_motion": "O 82%, Mn 18%; stretches Mn–O"}, {"frequency_cm-1": 676, "symmetry": "A2u", "allowed_in": "infrared", "gruneisen_parameter": 2.51, "slope_cm-1_per_GPa": 7.2, "kinetic_energy_and_motion": "O 100%; stretches Mn–O"}, {"frequency_cm-1": 714, "symmetry": "A1g", "allowed_in": "Raman", "gruneisen_parameter": 2.14, "slope_cm-1_per_GPa": 6.5, "kinetic_energy_and_motion": "O 100%; stretches V–O and Mn–O"}, {"frequency_cm-1": 759, "symmetry": "B2g", "allowed_in": "Raman", "gruneisen_parameter": 1.99, "slope_cm-1_per_GPa": 6.4, "kinetic_energy_and_motion": "O 100%; stretches Mn–O and V–O"}], "bulk_modulus_GPa": 235, "percent_change_of_axes_for_1_percent_of_volume": {"a": 0.4, "c": 0.2}}, "structure": {"cell": {"a": 4.432, "c": 8.703}, "sites": [["Mn", "4e", 0, 0, 0.3331], ["V", "2a", 0, 0, 0], ["O", "4f", 0.305, 0.305, 0], ["O", "8j", 0.3051, 0.3051, 0.3328]], "relaxed_in": "r²SCAN+U (U = 1.7 eV on Mn and 1 eV on V)", "starting_structure": "a calculated one from the Alexandria database"}, "ground_state": {"method": "r²SCAN+U", "program": "dft", "energy_above_hull_meV_per_atom": 16, "magnetic_order": "ferromagnetic"}, "notes_on_the_results": {"notes": ["A separate calculation of its harmonic spectrum, by frozen waves, found no imaginary mode at its own wavevectors.", "The remaining notes are on the crystal's structure and ground state.", "The gap depends on the magnetic order: on the k-points of the final runs in r²SCAN+U, an order with opposed spins at +15.6 meV per Mn or V atom has a gap about 0.4 eV wider than the given order's."]}, "run_times": {"this_property": ["r²SCAN+U relaxation in a fixed cell, 5 runs (18 atoms, 216 k-points, spin-polarised): from 12 s (1 step) to 30 s (4 steps) on 16 vCPUs (AMD EPYC), summing to 1.8 min.", "r²SCAN+U finite-difference Γ-point phonons with their ground state, 3 runs (18 atoms, 216 k-points, spin-polarised): 4.9 to 9.4 min each on 16 vCPUs (Intel Xeon), summing to 22 min.", "Together these used 6.3 vCPU-hours."]}}